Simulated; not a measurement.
{"formula": "KTlZnF4", "space_group": "I4mm", "property": "band gap", "method": {"name": "HSE06, without phonons or spin–orbit coupling, but for the values that name the coupling", "program": "dft", "known_error": "In our tests on ten halides of Tl or Pb, HSE06 without spin–orbit coupling missed the measured gap by 0.3 eV on average, either way."}, "notes": ["The change that spin–orbit coupling makes to the gap is from HSE06 made self-consistent with it.", "In our tests on five halides of Tl or Pb, HSE06's gap with the coupling was 0.4 to 1.0 eV narrower than the measured one.", "Coordinates of k are in the reciprocal axes of the conventional cell."], "structure": {"cell": {"a": 4.083, "c": 13.443}, "sites": [["K", "2a", 0, 0, 0], ["Tl", "2a", 0, 0, 0.2941], ["Zn", "2a", 0, 0, 0.6449], ["F", "2a", 0, 0, 0.496], ["F", "2a", 0, 0, 0.7952], ["F", "4b", 0, 0.5, 0.1421]], "relaxed_in": "r²SCAN", "starting_structure": "a calculated one from the Alexandria database"}, "values": {"band_gap_eV": 5.21, "gap_type": "direct", "valence_top_at": "zone-boundary point k = (0.5, 0, 0.5)", "conduction_bottom_at": "zone-boundary point k = (0.5, 0, 0.5)", "least_direct_gap_eV": 5.21, "band_gap_with_spin_orbit_eV": 4.97, "least_direct_gap_with_spin_orbit_eV": 4.97}, "ground_state": {"method": "r²SCAN", "program": "dft", "energy_above_hull_meV_per_atom": 21, "band_gap_eV": 4.44, "band_gap_with_spin_orbit_eV": 4.19, "magnetic_order": "none"}, "run_times": {"this_property": ["HSE06 single point with band energies, 2 runs (7 atoms): 10 s (32 k-points, bands at 2 k-points) and 14 s (75 k-points, bands at 5 k-points) on 16 vCPUs (Intel Xeon).", "HSE06+SOC single point with band energies (7 atoms, 32 k-points, bands at 2 k-points): 48 s on 16 vCPUs (Intel Xeon).", "Together these used 19 vCPU-minutes."]}}